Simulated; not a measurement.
{"fragment": "cyclo[C(CH)CCCCH(O)]", "formula": "C6H2O", "face": "Ir(100)", "about": "Part of a network of reactions for the thermal atomic layer deposition of Ir on itself. The slab was cut from the crystal at rev-vdW-DF2's lattice (a = 3.859 Å), and is 7.7 Å thick, with its lowest 60% of atoms held. In rev-vdW-DF2 its surface energy is 22% above that of the lowest face that was tried, (111). In rev-vdW-DF2's tests of this slab with Cl, CO and an adatom, a finer k-mesh than the energies' moved an energy of adsorption by up to 0.009 eV (0.5%), a wider cell (where the site was the same) by 0.02 eV (0.9%), and more held layers by 0.06 eV (3.3%), where the percentages are of those energies' mean size. This face is as it was cut. A real clean Ir(100) takes on a denser, nearly hexagonal top layer, which many adsorbates undo, and which wasn't calculated.", "method": "Plane-wave PAW DFT. rev-vdW-DF2 made the structures and vibrations, from starts that learned potentials proposed, and r²SCAN+rVV10, optB88-vdW and RPBE are single points on those structures. optB88-vdW is close kin to rev-vdW-DF2, so their agreement shows little, and RPBE has no dispersion, so it binds large fragments too weakly. A star marks what is adsorbed. Each fragment is alone in its cell on a clean face, where a film that grows is crowded and rough. Energies are electronic, with no zero-point energy unless they say so. The slab is Ir80, with its lowest 48 atoms held, in a cell of 1.19 nm² by 25 Å, with a dipole correction. Its k-mesh is 2×2 shifted for structures and 3×3 shifted for energies, which are extrapolated from a Gaussian smearing of 0.2 eV. Each energy had a search for lower electronic states. rev-vdW-DF2's also tested for a magnet, and the other methods have spin only where it found one. Free molecules and solids were relaxed in rev-vdW-DF2 too, in cells and meshes of their own, and each method has one cutoff for them and the slab. Atoms count as bonded within 1.22 times the sum of their covalent radii plus 0.1 Å, and hollows of different stacking aren't told apart. Wavenumbers are with the slab held still, so by the reduced mass the stretch of a bond to one of its atoms is too low, by up to about half where that atom is much the lighter.", "search": "The learned potential PET-MAD relaxed 112 starts, which were made by docking it at random sites. It then tried 96 changes to the lowest. Another learned potential relaxed 144 more starts. DFT relaxed 2 of the proposed structures.", "known_errors": ["Against 9 binding energies of H, O and small molecules on Ru, Rh and Ir, derived from measurements, the mean absolute error was 0.33 eV (29% of the mean size) in rev-vdW-DF2, 0.49 (43%) in r²SCAN+rVV10, 0.33 (29%) in optB88-vdW and 0.29 (25%) in RPBE. In rev-vdW-DF2, all of them were too strong. RPBE's error is mostly that of NH₃ and two alkanes, which it binds too weakly or not at all. In rev-vdW-DF2, 7 differences between them of over 0.2 eV (0.61 on average) were 25% off, and 100% had the right sign. So rev-vdW-DF2 missed our pass mark (0.2 eV and 25%, with differences under 50% off and 85% right in sign). Trends between faces are barely tested. No measured case had a halogen, a precursor or a large ligand, or was on Mo or a compound.", "A random 75 early fragments were searched again, about three times as hard and from another seed. In rev-vdW-DF2 that found a state over 0.1 eV lower (3% of a mean formation energy) in 6 of them, by at most 0.8 eV. The larger ones among them had had about 50 to 65 starts on PET-MAD, where later ones have 112."], "first_starts_that_became_something_else_on_PET-MAD": {"CCCC(CH)CHO*": 7, "CHCCCCCHO*": 5, "cyclo[C(CH)C(O)CCC]* + H*": 5, "cyclo[CCCCH(O)CCH]*": 1, "others": 9}, "formation_energy_eV": {"reaction": "6 CH4(g) + H2O(g) → cyclo[C(CH)CCCCH(O)]* + 12 H2(g)", "rev-vdW-DF2": 8.35, "r²SCAN+rVV10": 9.07, "optB88-vdW": 8.54, "RPBE": 10.84, "range": "2.49 eV, 27% of their mean size (0.72 eV without RPBE)", "signs": "agree"}, "in_rev-vdW-DF2": {"bonded": "C to 2 Ir (×4); C to 1 Ir; O to 2 Ir", "bonds_to_the_slab_Å": {"C1–Ir(s)": [2.06, 2.13], "C3–Ir(s)": [2.4], "C4–Ir(s)": [2.11, 2.12], "C5–Ir(s)": [2.06, 2.11], "C6–Ir(s)": [2.08, 2.12], "O9–Ir(s)": [2.17, 2.17]}, "own_bonds_Å": {"C1–H2": 1.1, "C1–C3": 1.46, "C3–C4": 1.45, "C4–C5": 1.54, "C5–C6": 1.52, "C3–C7": 1.56, "C6–C7": 1.55, "C7–H8": 1.1, "C7–O9": 1.45}, "bader_charge_e": -1.3, "bader_charges_e": {"C1": -0.24, "H2": 0.08, "C3": -0.07, "C4": -0.22, "C5": -0.23, "C6": -0.24, "C7": 0.46, "H8": 0.06, "O9": -0.9}, "work_function_eV": {"clean": 5.81, "with_it": 5.34}, "d_band_centre_of_the_bonded_atoms_when_clean_eV": -2.02, "largest_move_of_a_slab_atom_Å": 0.2, "wavenumbers_cm-1": "211 267 310 328 391 436 490 526 553 593 610 663 672 728 762 805 856 899 907 981 1027 1127 1153 1215 1261 2946 3002", "poses_and_their_eV_above_it_on_the_structures_mesh": [["C to 2 Ir (×4); C to 1 Ir; O to 2 Ir", 0.0], ["C to 2 Ir (×4); C to 1 Ir; O to 2 Ir", 0.69]], "structure_Å": "C1 0.00 0.00 1.66; H2 -0.03 -0.74 2.48; C3 -0.71 1.26 1.88; C4 -0.22 2.58 1.54; C5 -1.45 3.51 1.49; C6 -2.63 2.56 1.56; C7 -2.22 1.25 2.28; H8 -2.45 1.23 3.36; O9 -2.76 0.03 1.70; Ir(s) -1.37 -0.44 0.10; Ir(s) 1.34 -0.30 0.12; Ir(s) -1.43 2.29 -0.17; Ir(s) 1.36 2.50 0.14; Ir(s) -1.41 5.12 0.13; Ir(s) -4.15 2.48 0.13; Ir(s) -4.19 -0.30 0.11"}, "run_times": ["a search for a fragment's poses with the learned potential PET-MAD (89 atoms): 802 s on 16 vCPUs (AMD EPYC).", "relaxations with a learned potential, and not DFT (89 atoms): 21 s on one shared H100.", "rev-vdW-DF2 relaxation of a slab, 3 runs (80 to 89 atoms): 58 to 209 s each on 16 vCPUs (Intel Xeon).", "rev-vdW-DF2 single point on a slab, with a search for lower electronic states, 3 runs (80 to 89 atoms): 29 to 641 s each on 16 vCPUs (AMD EPYC).", "r²SCAN+rVV10 single point on a slab, with a search for lower electronic states, 2 runs (80 to 89 atoms): 193 to 1,124 s each on 16 vCPUs (AMD EPYC, Intel Xeon).", "optB88-vdW single point on a slab, with a search for lower electronic states, 2 runs (80 to 89 atoms): 49 to 63 s each on 16 vCPUs (AMD EPYC).", "RPBE single point on a slab, with a search for lower electronic states, 2 runs (80 to 89 atoms): 56 to 62 s each on 16 vCPUs (AMD EPYC, Intel Xeon).", "rev-vdW-DF2 force constants of an adsorbate by finite differences in the DFT code, 2 runs (89 atoms): 700 to 1,062 s each on 16 vCPUs (AMD EPYC, Intel Xeon)."]}